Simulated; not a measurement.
{"formula": "Y3Ag4AlS8", "space_group": "C2/m", "property": "spin–orbit splittings at the band edges", "method": {"name": "r²SCAN with spin–orbit coupling", "program": "dft", "known_error": "In our tests on 11 semiconductors with no atom heavier than tellurium, r²SCAN's split-off energies were typically 5% under the measured ones (in Carrier and Wei, arXiv:cond-mat/0403409), while its gaps are usually too narrow, and its spin splittings have had only one test against measurement (Sakano et al., arXiv:1205.3005)."}, "notes": ["The bands, and so the gap, were made self-consistent with spin–orbit coupling, with no atom moved.", "The crystal has an inversion, which with time reversal keeps every level twofold, so no band's spins are split.", "Coordinates of k are in the reciprocal axes of the conventional cell.", "The remaining notes are on the crystal's structure and ground state.", "r²SCAN+rVV10 puts Cu's and Ag's filled d levels too high, so such a compound's gap is typically 0.6 to 1.1 eV too narrow, and can close."], "caution": "The crystal's structure or ground state is in some doubt; see the notes after the results.", "values": {"r²SCAN_gap_without_the_coupling_eV": 1.05, "r²SCAN_gap_with_the_coupling_eV": 1.04, "valence_top_at": "near k = (1, 0, −0.46)", "conduction_bottom_at": "zone-boundary point k = (0, 0, 0.5)", "valence_spin_splitting_meV": 0, "valence_spin_splitting_coefficient_α_eV_Å": 0, "conduction_spin_splitting_meV": 0, "conduction_spin_splitting_coefficient_α_eV_Å": 0}, "structure": {"cell": {"a": 13.589, "b": 7.787, "c": 8, "beta": 128.98}, "sites": [["Ag", "2a", 0, 0, 0], ["Ag", "2b", 0, 0.5, 0], ["Ag", "4e", 0.25, 0.25, 0], ["Y", "2c", 0, 0, 0.5], ["Y", "4f", 0.25, 0.25, 0.5], ["Al", "2d", 0, 0.5, 0.5], ["S", "4i", 0.2371, 0, 0.2475], ["S", "4i", 0.2531, 0, 0.7388], ["S", "8j", 0.0051, 0.2806, 0.7173]], "relaxed_in": "r²SCAN+rVV10", "starting_structure": "a calculated one from the Alexandria database"}, "ground_state": {"method": "r²SCAN+rVV10", "program": "dft", "energy_above_hull_meV_per_atom": 89, "magnetic_order": "none"}, "notes_on_the_results": {"notes": ["Without the coupling, neither edge is a threefold level that lies clear of the other bands, so no split-off energy is given.", "The remaining notes are on the crystal's structure and ground state.", "The crystal's relaxation moved far from the starting structure."]}, "run_times": {"this_property": ["r²SCAN single point (16 atoms, 3×3×3 k-mesh): 9 s on 4 vCPUs (AMD EPYC).", "r²SCAN single point (16 atoms, 5×5×5 k-mesh): 11 s on 16 vCPUs (Intel Xeon).", "r²SCAN single point with band energies (16 atoms, 3×3×3 k-mesh, bands at 69 k-points): 9 s on 16 vCPUs (AMD EPYC).", "r²SCAN single point with band energies, 3 runs (16 atoms, 3×3×3 k-mesh): from 9 s (bands at 6 k-points) to 16 s (bands at 30 k-points) on 4 vCPUs (AMD EPYC), summing to 37 s.", "r²SCAN+SOC single point with band energies (16 atoms, 3×3×3 k-mesh, with a search for the band edges over many further k-points): 14 s on 16 vCPUs (AMD EPYC).", "Together these used 12 vCPU-minutes."]}}